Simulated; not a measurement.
{"formula": "LuGaO3", "space_group": "P6_3cm", "property": "phonon spectrum", "method": {"name": "harmonic phonons by finite displacements in r²SCAN", "program": "The DFT code for the forces and phonopy 4.13 for the interpolation, with our own scripts for the force constants and sums", "known_error": "In our tests of r²SCAN on insulators without moments, the highest optical frequency at Γ, without any longitudinal shift, was typically 1.3% from the measured one (91 crystals) and the entropy at 298 K 1.2% (62), with nine in ten within about 6 and 4%, but one soft polar mode was 30% too low."}, "notes": ["The force constants are from frozen waves at 4 distinct wavevectors, on a superlattice that is at least 11 Å across.", "The LO–TO splitting is from Born charges and ε∞ found by perturbation theory with r²SCAN.", "The sums over the modes are given whether or not the crystal survives to each temperature, and leave out anharmonicity and thermal expansion.", "An instability between the calculated wavevectors could be missed, as could a weak one to a uniform strain.", "The Debye temperature is that of a Debye spectrum with the same mean frequency, and can lie far from the usual one, which rests on the sound waves.", "The dispersion's lines are in the reciprocal axes of the conventional cell, and run from Γ up to the wave that doubles the primitive cell. A point with * is interpolated, which is least sure for the lowest branches, and can make a real mode imaginary. At ζ = 0 the longitudinal modes have their shift for that direction.", "The remaining notes are on the crystal's structure and ground state.", "The gap in r²SCAN is typically 20 to 30% too narrow, by our tests."], "structure": {"cell": {"a": 5.933, "c": 11.615}, "sites": [["Lu", "2a", 0, 0, 0], ["Lu", "4b", "1/3", "2/3", 0.0426], ["Ga", "6c", 0.3342, 0, 0.2751], ["O", "2a", 0, 0, 0.2988], ["O", "4b", "1/3", "2/3", 0.2552], ["O", "6c", 0.3048, 0, 0.112], ["O", "6c", 0.3615, 0, 0.4369]], "relaxed_in": "r²SCAN", "starting_structure": "a calculated one from the Materials Project"}, "values": {"has_imaginary_modes": false, "highest_frequency_cm-1": 721, "optical_frequencies_at_gamma_cm-1": [76, 76, 89, 90, 105, 117, 117, 118, 129, 129, 150, 157, 157, 159, 159, 166, 166, 166, 166, 201, 201, 202, 202, 204, 222, 255, 257, 258, 259, 261, 261, 261, 261, 264, 298, 309, 328, 328, 331, 331, 336, 337, 337, 342, 342, 380, 380, 389, 389, 398, 398, 398, 400, 402, 417, 417, 421, 421, 424, 424, 448, 465, 465, 466, 483, 483, 493, 509, 527, 534, 534, 534, 534, 540, 545, 600, 601, 601, 603, 603, 634, 634, 635, 635, 664, 669, 721], "frequencies_at_zone_boundary_cm-1": {"A": [50, 50, 50, 50, 89, 89, 90, 90, 114, 114, 125, 125, 125, 125, 156, 156, 156, 156, 170, 170, 170, 170, 200, 200, 200, 200, 233, 233, 256, 256, 261, 261, 261, 261, 263, 263, 283, 283, 314, 314, 334, 334, 334, 334, 344, 344, 344, 344, 367, 367, 367, 367, 411, 411, 411, 411, 425, 425, 428, 428, 428, 428, 432, 432, 475, 475, 475, 475, 492, 492, 533, 533, 533, 533, 535, 535, 538, 538, 602, 602, 602, 602, 635, 635, 635, 635, 666, 666, 718, 718], "M": [86, 89, 91, 93, 99, 101, 103, 109, 110, 113, 114, 120, 131, 143, 150, 150, 154, 154, 154, 154, 157, 163, 170, 200, 212, 213, 213, 214, 230, 232, 235, 243, 250, 261, 273, 279, 313, 320, 321, 323, 325, 326, 332, 334, 336, 339, 342, 352, 354, 356, 369, 386, 386, 391, 405, 410, 415, 419, 421, 425, 434, 434, 453, 460, 468, 482, 491, 492, 494, 497, 499, 506, 523, 527, 534, 542, 557, 563, 601, 601, 609, 617, 636, 637, 642, 650, 656, 657, 664, 668], "L": [89, 89, 92, 92, 100, 100, 103, 103, 107, 107, 111, 111, 145, 145, 151, 151, 156, 156, 158, 158, 161, 161, 182, 182, 212, 212, 212, 212, 234, 234, 238, 238, 258, 258, 274, 274, 308, 308, 320, 320, 328, 328, 329, 329, 346, 346, 353, 353, 376, 376, 377, 377, 392, 392, 396, 396, 404, 404, 408, 408, 448, 448, 452, 452, 471, 471, 490, 490, 495, 495, 504, 504, 531, 531, 536, 536, 547, 547, 612, 612, 627, 627, 628, 628, 646, 646, 658, 658, 660, 660]}, "dispersion_cm-1": {"(ζ, 0, 0)": {"ζ = 0": [0, 0, 0, 76, 76, 89, 90, 105, 117, 117, 118, 129, 129, 150, 157, 157, 159, 159, 166, 166, 166, 166, 201, 201, 202, 202, 204, 222, 255, 257, 258, 259, 261, 261, 261, 261, 264, 298, 309, 328, 330, 331, 336, 337, 337, 342, 342, 380, 380, 389, 389, 398, 398, 398, 400, 402, 411, 417, 417, 421, 422, 424, 448, 459, 465, 466, 483, 483, 493, 509, 527, 534, 534, 534, 534, 540, 545, 594, 600, 601, 603, 603, 610, 634, 634, 635, 635, 664, 669, 721], "ζ = 1/4*": [49, 56, 85, 87, 90, 92, 93, 108, 115, 120, 127, 129, 132, 134, 139, 140, 157, 159, 169, 173, 176, 178, 179, 184, 185, 192, 211, 224, 241, 243, 253, 254, 259, 260, 269, 270, 292, 310, 313, 319, 326, 327, 332, 335, 335, 341, 352, 353, 358, 379, 380, 388, 390, 403, 404, 408, 413, 417, 418, 422, 437, 440, 449, 450, 468, 468, 475, 485, 506, 510, 511, 520, 523, 530, 540, 545, 545, 581, 601, 602, 604, 614, 618, 635, 638, 639, 643, 666, 667, 700], "ζ = 1/2": [86, 89, 91, 93, 99, 101, 103, 109, 110, 113, 114, 120, 131, 143, 150, 150, 154, 154, 154, 154, 157, 163, 170, 200, 212, 213, 213, 214, 230, 232, 235, 243, 250, 261, 273, 279, 313, 320, 321, 323, 325, 326, 332, 334, 336, 339, 342, 352, 354, 356, 369, 386, 386, 391, 405, 410, 415, 419, 421, 425, 434, 434, 453, 460, 468, 482, 491, 492, 494, 497, 499, 506, 523, 527, 534, 542, 557, 563, 601, 601, 609, 617, 636, 637, 642, 650, 656, 657, 664, 668]}, "(ζ, ζ, 0)": {"ζ = 0": [0, 0, 0, 76, 76, 89, 90, 105, 117, 117, 118, 129, 129, 150, 157, 157, 159, 159, 166, 166, 166, 166, 201, 201, 202, 202, 204, 222, 255, 257, 258, 259, 261, 261, 261, 261, 264, 298, 309, 328, 330, 331, 336, 337, 337, 342, 342, 380, 380, 389, 389, 398, 398, 398, 400, 402, 411, 417, 417, 421, 422, 424, 448, 459, 465, 466, 483, 483, 493, 509, 527, 534, 534, 534, 534, 540, 545, 594, 600, 601, 603, 603, 610, 634, 634, 635, 635, 664, 669, 721], "ζ = 1/3*": [87, 89, 89, 93, 93, 101, 101, 104, 108, 113, 113, 115, 146, 146, 147, 151, 151, 151, 155, 156, 156, 173, 173, 175, 215, 219, 219, 236, 236, 236, 241, 241, 251, 251, 257, 268, 318, 318, 321, 321, 323, 332, 332, 333, 343, 343, 352, 354, 354, 357, 367, 377, 385, 385, 403, 411, 411, 418, 423, 423, 432, 432, 459, 469, 469, 478, 484, 484, 494, 494, 500, 503, 529, 529, 541, 546, 546, 551, 601, 601, 605, 631, 635, 635, 653, 653, 653, 657, 657, 662], "ζ = 1/2": [86, 89, 91, 93, 99, 101, 103, 109, 110, 113, 114, 120, 131, 143, 150, 150, 154, 154, 154, 154, 157, 163, 170, 200, 212, 213, 213, 214, 230, 232, 235, 243, 250, 261, 273, 279, 313, 320, 321, 323, 325, 326, 332, 334, 336, 339, 342, 352, 354, 356, 369, 386, 386, 391, 405, 410, 415, 419, 421, 425, 434, 434, 453, 460, 468, 482, 491, 492, 494, 497, 499, 506, 523, 527, 534, 542, 557, 563, 601, 601, 609, 617, 636, 637, 642, 650, 656, 657, 664, 668]}, "(0, 0, ζ)": {"ζ = 0": [0, 0, 0, 76, 76, 89, 90, 105, 117, 117, 120, 129, 129, 150, 157, 157, 159, 159, 166, 166, 166, 166, 201, 201, 202, 202, 204, 246, 255, 257, 259, 261, 261, 261, 261, 264, 266, 299, 309, 328, 328, 331, 331, 336, 337, 337, 342, 342, 380, 380, 389, 389, 398, 398, 398, 402, 417, 417, 421, 421, 424, 424, 448, 456, 465, 465, 483, 483, 493, 495, 527, 527, 534, 534, 534, 534, 540, 545, 601, 601, 603, 603, 634, 634, 635, 635, 664, 667, 715, 721], "ζ = 1/4*": [26, 26, 46, 68, 68, 89, 90, 106, 118, 120, 120, 128, 128, 130, 156, 156, 158, 158, 168, 168, 169, 169, 200, 200, 201, 201, 216, 242, 255, 257, 260, 261, 261, 261, 261, 266, 270, 300, 303, 328, 330, 330, 335, 335, 337, 337, 343, 343, 372, 372, 380, 380, 402, 402, 407, 412, 419, 419, 423, 423, 426, 426, 441, 449, 468, 468, 481, 481, 493, 493, 530, 531, 533, 533, 534, 534, 539, 543, 602, 602, 603, 603, 634, 634, 635, 635, 665, 667, 716, 720], "ζ = 1/2": [50, 50, 50, 50, 89, 89, 90, 90, 114, 114, 125, 125, 125, 125, 156, 156, 156, 156, 170, 170, 170, 170, 200, 200, 200, 200, 233, 233, 256, 256, 261, 261, 261, 261, 263, 263, 283, 283, 314, 314, 334, 334, 334, 334, 344, 344, 344, 344, 367, 367, 367, 367, 411, 411, 411, 411, 425, 425, 428, 428, 428, 428, 432, 432, 475, 475, 475, 475, 492, 492, 533, 533, 533, 533, 535, 535, 538, 538, 602, 602, 602, 602, 635, 635, 635, 635, 666, 666, 718, 718]}}, "density_of_states": {"bin_width_cm-1": 40, "percent_of_modes": [0, 2, 10, 8, 8, 5, 7, 4, 10, 6, 7, 6, 6, 7, 0, 7, 5, 1, 0]}, "mean_frequency_cm-1": 347, "mean_frequency_by_element_cm-1": {"Lu": 143, "Ga": 238, "O": 452}, "debye_temperature_of_the_mean_frequency_K": 666, "widest_gap_cm-1": 6, "branch_groups": [{"branches": 78, "range_cm-1": [0, 594], "kinetic_energy_percent": {"O": 55, "Lu": 23, "Ga": 22}}, {"branches": 12, "range_cm-1": [600, 721], "kinetic_energy_percent": {"O": 94}}], "zero_point_energy_meV_per_atom": 64.6, "vibrational_free_energy_meV_per_atom": {"50 K": 64, "100 K": 63, "200 K": 54, "298 K": 38, "600 K": -49, "1000 K": -219}, "vibrational_entropy_J_per_K_mol_atoms": {"50 K": 1.1, "100 K": 4.6, "200 K": 12.4, "298 K": 19.4, "600 K": 34.5, "1000 K": 46.7}, "isochoric_heat_capacity_J_per_K_mol_atoms": {"50 K": 2.8, "100 K": 7.6, "200 K": 15.3, "298 K": 19.3, "600 K": 23.3, "1000 K": 24.3}, "isochoric_specific_heat_at_298_K_J_per_g_K": 0.33, "mean_on_site_force_constant_N_per_m": {"Lu": 264, "Ga": 285, "O": 209}, "rms_displacement_along_one_axis_at_298_K_Å": {"Lu": 0.059, "Ga": 0.061, "O": 0.069}, "rms_displacement_along_one_axis_at_0_K_Å": {"Lu": 0.028, "Ga": 0.035, "O": 0.052}, "rms_displacement_by_axis_at_298_K_Å": {"Lu": {"c": 0.065, "perpendicular to c": 0.057}, "Ga": {"c": 0.053, "perpendicular to c": 0.064}, "O": {"c": 0.066, "perpendicular to c": 0.071}}}, "ground_state": {"method": "r²SCAN", "program": "dft", "energy_above_hull_meV_per_atom": 12, "magnetic_order": "none"}, "notes_on_the_results": {"notes": ["The optical frequencies at Γ are without the shift of the longitudinal modes, which takes none above the highest.", "The zone's boundary is listed only where a wave doubles the cell. The softest mode there has 69% of its kinetic energy on Lu, 18% on Ga and 13% on O, and moves the atoms mostly perpendicular to c. Lu moves furthest."]}, "run_times": {"this_property": ["r²SCAN single point (30 atoms, 144 k-points): 90 s on 4 vCPUs (AMD EPYC).", "r²SCAN single point, 80 runs: from 38 s (30 atoms, 144 k-points) to 3.8 min (60 atoms, 72 k-points) on 16 vCPUs (AMD EPYC), summing to 2.3 h.", "r²SCAN DFPT permittivity and Born charges with their ground state (30 atoms, 32 k-points, further k-points of its own for the field's response): 39 s on 16 vCPUs (AMD EPYC).", "phonopy, phonon spectrum and thermal properties from given force constants (30 atoms): 10 s on 4 vCPUs (Intel Xeon).", "phonopy, phonon density of states from given force constants (30 atoms): 2 s on 4 vCPUs (Intel Xeon).", "phonopy, phonon dispersion from given force constants (30 atoms): 2 s on 4 vCPUs (Intel Xeon).", "Together these used 37 vCPU-hours."]}}